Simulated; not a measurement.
{"formula": "Hf2Zn2Ga", "space_group": "C2/m", "property": "orbital make-up of the electronic states", "method": {"name": "r²SCAN, with Löwdin's projections of the states", "program": "our DFT code", "known_error": "In our tests on 61 crystals, our DFT code and VASP agreed within 0.05 eV on a centre and 1 point on a share nine times in ten, but another choice of orbitals often changes a share by 10 to 60% of itself, and typically moves a centre by 0.1 eV, or by 0.3 for an early metal's d and 0.7 for a metal's p."}, "notes": ["Our DFT code projects the states on free atoms' orbitals, made orthogonal by Löwdin's method, and our own script averages over energy, so counts and shares are approximate.", "A shell's centre is the mean energy of the middle 80% of its filled states, over all its element's atoms, and its marks are the means around their 10% and 90% points. Its count includes its share of the bonds, so a formally empty shell has one too.", "In our tests against measurement (in arXiv:1505.05245 and arXiv:2007.11150), r²SCAN put the d states of Zn and Cd 1.6 to 3.2 eV too high.", "Energies are from the Fermi level, and states are counted down to −17 eV. A shell may have gaps between its marks, so its centre is a mean and needn't be a level. Weight in a distant band can pull a mark far out, and the centre too.", "Densities of states are of both spins, and are converged to about 5%, except beside narrow peaks and in dips. Those at the Fermi level are averaged over about 0.1 eV, so beside a steep edge they take in its tail.", "The rest of the states lies in shells that aren't named, such as most elements' outer s, or in no orbital, as between the atoms. Most metals' empty p shells aren't projected on, so their neighbours' counts and shares take in part of that weight.", "These states are calculated without spin–orbit coupling, which would split Hf 5d."], "structure": {"cell": {"a": 9.977, "b": 4.075, "c": 9.503, "beta": 116.5}, "sites": [["Hf", "4i", 0.0001, 0, 0.3172], ["Hf", "4i", 0.1807, 0, 0.0918], ["Zn", "4i", 0.3628, 0, 0.439], ["Zn", "4i", 0.4693, 0, 0.1121], ["Ga", "4i", 0.2794, 0, 0.6675]], "relaxed_in": "r²SCAN", "starting_structure": "a calculated one from the Alexandria database"}, "values": {"filled_shells": {"Hf 5d": {"electrons_per_atom": 3.3, "centre_eV": -1.84, "lower_mark_eV": -5.9, "upper_mark_eV": -0.3}, "Zn 3d": {"electrons_per_atom": 9.9, "centre_eV": -7.5, "lower_mark_eV": -7.9, "upper_mark_eV": -7.1}, "Ga 4s": {"electrons_per_atom": 1.3, "centre_eV": -7.14, "lower_mark_eV": -9.6, "upper_mark_eV": -3.0}, "Ga 4p": {"electrons_per_atom": 3.1, "centre_eV": -3.08, "lower_mark_eV": -7.1, "upper_mark_eV": -0.9}}, "states_at_the_fermi_level_per_eV_per_atom": 0.36, "mean_states_per_eV_per_atom_in_ranges_from_the_fermi_level": {"−1.5 to 0 eV": 0.71, "−0.3 to 0 eV": 0.46, "0 to 0.3 eV": 0.36, "0 to 1.5 eV": 0.43}, "shares_at_the_fermi_level_percent": {"Hf 5d": 79, "Ga 4p": 8, "Zn 3d": 2, "Ga 4s": 1, "the rest": 11}, "states_at_the_fermi_level_per_eV_per_atom_of_its_element": {"Hf 5d": 0.72, "Zn 3d": 0.018, "Ga 4s": 0.011, "Ga 4p": 0.14}}, "ground_state": {"method": "r²SCAN", "program": "our DFT code", "energy_above_hull_meV_per_atom": 62, "magnetic_order": "none"}, "notes_on_the_results": {"notes": ["Within 1.5 eV of the Fermi level the density of states, per eV and atom and averaged over about 0.1 eV, is highest (0.85) at −0.70 eV. It stays above half of that from −1.88 to −0.12 eV, which reaches beyond those 1.5 eV. Within 1.5 eV of the Fermi level it is lowest (0.23) at the upper end of that range."]}, "run_times": {"this_property": ["Our DFT code, r²SCAN single point with density of states (10 atoms, 10×10×10 k-mesh, 18×18×18 k-mesh for the density of states): 3.0 min on 16 vCPUs (Intel Xeon)."]}}